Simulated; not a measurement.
{"series": "Core levels after adsorption of SiCl4 on bare silicides and aluminides", "what_changes": "the compound", "about": "These values are gathered from the members' own records, and the series may have further members that aren't given here. A pair of members is compared in the methods that have both. The methods disagree on it if two put it in opposite orders, each by more than any stated margin, and it's otherwise too close to tell if one is within that margin. Signs are counted likewise. A percentage is null where the mean size is within the margin. Agreement between methods doesn't show that they're right.", "quantities": [{"quantity": "Si 2p3/2 binding energy from the Fermi level, in eV", "methods_and_checks": ["Plane-wave PAW DFT in VASP 6.6.1, as the difference of total energies with and without a core hole, corrected on a surface for the hole's periodic images. Each functional takes the same structure, which r²SCAN+rVV10 in our DFT code relaxed, mostly from a learned potential's proposal. Each element's binding energies are tied to one measured line, so the functionals' agreement on their size shows little, and it's their changes between members that test them. The runs have a frozen core, and on our test molecules r²SCAN's 2p shifts of Al, Si, P and S were on average 6 to 7% larger than all-electron PySCF's, by up to 0.6 eV, and some metals' were off by as large a share or more. A small shift whose initial- and final-state parts nearly cancel can be off by a larger one. A member with unlike atoms of an element gives the sort that its note names. Unless the quantity names an element, that atom can be of another element from one member to the next, as the one that binds comes first. Outside metals each face has its own zero, its vacuum level, so a change of binding energy between faces includes that of their potentials, and spectra wouldn't show it as it stands. Members can differ in their site and coverage, and their own records have the known errors."], "members": [{"member": "bare C54-TiSi₂(001)", "note": "2p3/2 of Si in SiCl4, bonded to 4 Cl; its sort is unchecked against measurements", "r²SCAN": 103.51, "RPBE": 103.17, "PBEsol": 103.19}, {"member": "bare NiSi(010), in the setting Pnma, whose b is the shortest axis", "note": "2p3/2 of Si in SiCl4, bonded to 4 Cl, and to Si of the surface; its sort is unchecked against measurements", "r²SCAN": 101.96, "RPBE": 101.83, "PBEsol": 101.85}, {"member": "bare RuAl(110)", "note": "2p3/2 of Si in SiCl4, bonded to 4 Cl; its sort is unchecked against measurements", "r²SCAN": 103.48, "RPBE": 103.17, "PBEsol": 103.15}], "agreement": {"margin": 0.1, "all methods": {"on_each_member's_sign": {"agree": 3, "disagree": 0}, "on_each_pair's_order": {"agree": 2, "disagree": 0, "too_close_to_tell": 1}}, "RPBE against r²SCAN": {"on_each_member's_sign": {"agree": 3, "disagree": 0}, "on_each_pair's_order": {"agree": 2, "disagree": 0, "too_close_to_tell": 1}, "mean_difference": -0.26, "mean_absolute_difference_as_percent_of_the_mean_size": 0.3, "mean_absolute_difference_in_changes_between_members_as_percent_of_their_mean_size": 13.5}, "PBEsol against r²SCAN": {"on_each_member's_sign": {"agree": 3, "disagree": 0}, "on_each_pair's_order": {"agree": 2, "disagree": 0, "too_close_to_tell": 1}, "mean_difference": -0.253, "mean_absolute_difference_as_percent_of_the_mean_size": 0.2, "mean_absolute_difference_in_changes_between_members_as_percent_of_their_mean_size": 14.2}}}, {"quantity": "shift from free SiCl4's Si bonded to 4 Cl, in eV", "methods_and_checks": ["Plane-wave PAW DFT in VASP 6.6.1, as the difference of total energies with and without a core hole, corrected on a surface for the hole's periodic images. Each functional takes the same structure, which r²SCAN+rVV10 in our DFT code relaxed, mostly from a learned potential's proposal. Each element's binding energies are tied to one measured line, so the functionals' agreement on their size shows little, and it's their changes between members that test them. The runs have a frozen core, and on our test molecules r²SCAN's 2p shifts of Al, Si, P and S were on average 6 to 7% larger than all-electron PySCF's, by up to 0.6 eV, and some metals' were off by as large a share or more. A small shift whose initial- and final-state parts nearly cancel can be off by a larger one. A member with unlike atoms of an element gives the sort that its note names. Unless the quantity names an element, that atom can be of another element from one member to the next, as the one that binds comes first. Outside metals each face has its own zero, its vacuum level, so a change of binding energy between faces includes that of their potentials, and spectra wouldn't show it as it stands. Members can differ in their site and coverage, and their own records have the known errors."], "members": [{"member": "bare C54-TiSi₂(001)", "note": "2p3/2 of Si in SiCl4, bonded to 4 Cl; counted from free SiCl4's Si bonded to 4 Cl; its sort is unchecked against measurements", "r²SCAN": -2.93, "RPBE": -3.08, "PBEsol": -2.95}, {"member": "bare NiSi(010), in the setting Pnma, whose b is the shortest axis", "note": "2p3/2 of Si in SiCl4, bonded to 4 Cl, and to Si of the surface; counted from free SiCl4's Si bonded to 4 Cl; its sort is unchecked against measurements", "r²SCAN": -3.52, "RPBE": -3.54, "PBEsol": -3.4}, {"member": "bare RuAl(110)", "note": "2p3/2 of Si in SiCl4, bonded to 4 Cl; counted from free SiCl4's Si bonded to 4 Cl; its sort is unchecked against measurements", "r²SCAN": -1.98, "RPBE": -2.16, "PBEsol": -2.03}], "agreement": {"margin": 0.1, "all methods": {"on_each_member's_sign": {"agree": 3, "disagree": 0}, "on_each_pair's_order": {"agree": 3, "disagree": 0}}, "RPBE against r²SCAN": {"on_each_member's_sign": {"agree": 3, "disagree": 0}, "on_each_pair's_order": {"agree": 3, "disagree": 0}, "mean_difference": -0.117, "mean_absolute_difference_as_percent_of_the_mean_size": 4.2, "mean_absolute_difference_in_changes_between_members_as_percent_of_their_mean_size": 10.4}, "PBEsol against r²SCAN": {"on_each_member's_sign": {"agree": 3, "disagree": 0}, "on_each_pair's_order": {"agree": 3, "disagree": 0}, "mean_difference": 0.0167, "mean_absolute_difference_as_percent_of_the_mean_size": 2.3, "mean_absolute_difference_in_changes_between_members_as_percent_of_their_mean_size": 11.0}}}, {"quantity": "Cl 2p3/2 binding energy from the Fermi level, in eV", "methods_and_checks": ["Plane-wave PAW DFT in VASP 6.6.1, as the difference of total energies with and without a core hole, corrected on a surface for the hole's periodic images. Each functional takes the same structure, which r²SCAN+rVV10 in our DFT code relaxed, mostly from a learned potential's proposal. Each element's binding energies are tied to one measured line, so the functionals' agreement on their size shows little, and it's their changes between members that test them. The runs have a frozen core, and on our test molecules r²SCAN's 2p shifts of Al, Si, P and S were on average 6 to 7% larger than all-electron PySCF's, by up to 0.6 eV, and some metals' were off by as large a share or more. A small shift whose initial- and final-state parts nearly cancel can be off by a larger one. A member with unlike atoms of an element gives the sort that its note names. Unless the quantity names an element, that atom can be of another element from one member to the next, as the one that binds comes first. Outside metals each face has its own zero, its vacuum level, so a change of binding energy between faces includes that of their potentials, and spectra wouldn't show it as it stands. Members can differ in their site and coverage, and their own records have the known errors."], "members": [{"member": "bare C54-TiSi₂(001)", "note": "2p3/2 of Cl in SiCl4, bonded to Si, and to Ti of the surface; its sort is unchecked against measurements", "r²SCAN": 201.09, "RPBE": 200.86, "PBEsol": 200.87}, {"member": "bare NiSi(010), in the setting Pnma, whose b is the shortest axis", "note": "2p3/2 of Cl in SiCl4, bonded to Si, and to Ni of the surface; its sort is unchecked against measurements", "r²SCAN": 198.44, "RPBE": 198.46, "PBEsol": 198.5}, {"member": "bare RuAl(110)", "note": "2p3/2 of Cl in SiCl4, bonded to Si, and to Ru of the surface; its sort is unchecked against measurements", "r²SCAN": 200.73, "RPBE": 200.62, "PBEsol": 200.6}], "agreement": {"margin": 0.1, "all methods": {"on_each_member's_sign": {"agree": 3, "disagree": 0}, "on_each_pair's_order": {"agree": 3, "disagree": 0}}, "RPBE against r²SCAN": {"on_each_member's_sign": {"agree": 3, "disagree": 0}, "on_each_pair's_order": {"agree": 3, "disagree": 0}, "mean_difference": -0.107, "mean_absolute_difference_as_percent_of_the_mean_size": 0.1, "mean_absolute_difference_in_changes_between_members_as_percent_of_their_mean_size": 9.4}, "PBEsol against r²SCAN": {"on_each_member's_sign": {"agree": 3, "disagree": 0}, "on_each_pair's_order": {"agree": 3, "disagree": 0}, "mean_difference": -0.0967, "mean_absolute_difference_as_percent_of_the_mean_size": 0.1, "mean_absolute_difference_in_changes_between_members_as_percent_of_their_mean_size": 10.6}}}, {"quantity": "shift from free SiCl4's Cl bonded to Si, in eV", "methods_and_checks": ["Plane-wave PAW DFT in VASP 6.6.1, as the difference of total energies with and without a core hole, corrected on a surface for the hole's periodic images. Each functional takes the same structure, which r²SCAN+rVV10 in our DFT code relaxed, mostly from a learned potential's proposal. Each element's binding energies are tied to one measured line, so the functionals' agreement on their size shows little, and it's their changes between members that test them. The runs have a frozen core, and on our test molecules r²SCAN's 2p shifts of Al, Si, P and S were on average 6 to 7% larger than all-electron PySCF's, by up to 0.6 eV, and some metals' were off by as large a share or more. A small shift whose initial- and final-state parts nearly cancel can be off by a larger one. A member with unlike atoms of an element gives the sort that its note names. Unless the quantity names an element, that atom can be of another element from one member to the next, as the one that binds comes first. Outside metals each face has its own zero, its vacuum level, so a change of binding energy between faces includes that of their potentials, and spectra wouldn't show it as it stands. Members can differ in their site and coverage, and their own records have the known errors."], "members": [{"member": "bare C54-TiSi₂(001)", "note": "2p3/2 of Cl in SiCl4, bonded to Si, and to Ti of the surface; counted from free SiCl4's Cl bonded to Si; its sort is unchecked against measurements", "r²SCAN": -1.87, "RPBE": -2.08, "PBEsol": -1.98}, {"member": "bare NiSi(010), in the setting Pnma, whose b is the shortest axis", "note": "2p3/2 of Cl in SiCl4, bonded to Si, and to Ni of the surface; counted from free SiCl4's Cl bonded to Si; its sort is unchecked against measurements", "r²SCAN": -3.56, "RPBE": -3.61, "PBEsol": -3.46}, {"member": "bare RuAl(110)", "note": "2p3/2 of Cl in SiCl4, bonded to Si, and to Ru of the surface; counted from free SiCl4's Cl bonded to Si; its sort is unchecked against measurements", "r²SCAN": -1.24, "RPBE": -1.41, "PBEsol": -1.3}], "agreement": {"margin": 0.1, "all methods": {"on_each_member's_sign": {"agree": 3, "disagree": 0}, "on_each_pair's_order": {"agree": 3, "disagree": 0}}, "RPBE against r²SCAN": {"on_each_member's_sign": {"agree": 3, "disagree": 0}, "on_each_pair's_order": {"agree": 3, "disagree": 0}, "mean_difference": -0.143, "mean_absolute_difference_as_percent_of_the_mean_size": 6.4, "mean_absolute_difference_in_changes_between_members_as_percent_of_their_mean_size": 6.9}, "PBEsol against r²SCAN": {"on_each_member's_sign": {"agree": 3, "disagree": 0}, "on_each_pair's_order": {"agree": 3, "disagree": 0}, "mean_difference": -0.0233, "mean_absolute_difference_as_percent_of_the_mean_size": 4.0, "mean_absolute_difference_in_changes_between_members_as_percent_of_their_mean_size": 9.1}}}, {"quantity": "shift from the substrate's own line, of a surface atom that the species has changed, in eV", "methods_and_checks": ["Plane-wave PAW DFT in VASP 6.6.1, as the difference of total energies with and without a core hole, corrected on a surface for the hole's periodic images. Each functional takes the same structure, which r²SCAN+rVV10 in our DFT code relaxed, mostly from a learned potential's proposal. Each element's binding energies are tied to one measured line, so the functionals' agreement on their size shows little, and it's their changes between members that test them. The runs have a frozen core, and on our test molecules r²SCAN's 2p shifts of Al, Si, P and S were on average 6 to 7% larger than all-electron PySCF's, by up to 0.6 eV, and some metals' were off by as large a share or more. A small shift whose initial- and final-state parts nearly cancel can be off by a larger one. A member with unlike atoms of an element gives the sort that its note names. Unless the quantity names an element, that atom can be of another element from one member to the next, as the one that binds comes first. Outside metals each face has its own zero, its vacuum level, so a change of binding energy between faces includes that of their potentials, and spectra wouldn't show it as it stands. Members can differ in their site and coverage, and their own records have the known errors."], "members": [{"member": "bare C54-TiSi₂(001)", "note": "2p3/2 of surface Ti bonded to 8 Si, and to Cl of the species; its sort is unchecked against measurements", "r²SCAN": 0.46, "RPBE": 0.42, "PBEsol": 0.43}, {"member": "bare NiSi(010), in the setting Pnma, whose b is the shortest axis", "note": "2p3/2 of surface Ni bonded to 4 Si, and to Cl of the species; its sort is unchecked against measurements", "r²SCAN": -0.88, "RPBE": -0.85, "PBEsol": -0.83}, {"member": "bare RuAl(110)", "note": "3d5/2 of surface Ru bonded to 6 Al and 4 Ru, and to Cl of the species; its sort is unchecked against measurements", "r²SCAN": -0.01, "RPBE": -0.02, "PBEsol": 0.0}], "agreement": {"margin": 0.1, "all methods": {"on_each_member's_sign": {"agree": 2, "disagree": 0, "too_close_to_tell": 1}, "on_each_pair's_order": {"agree": 3, "disagree": 0}}, "RPBE against r²SCAN": {"on_each_member's_sign": {"agree": 2, "disagree": 0, "too_close_to_tell": 1}, "on_each_pair's_order": {"agree": 3, "disagree": 0}, "mean_difference": -0.00667, "mean_absolute_difference_as_percent_of_the_mean_size": 5.9, "mean_absolute_difference_in_changes_between_members_as_percent_of_their_mean_size": 5.2}, "PBEsol against r²SCAN": {"on_each_member's_sign": {"agree": 2, "disagree": 0, "too_close_to_tell": 1}, "on_each_pair's_order": {"agree": 3, "disagree": 0}, "mean_difference": 0.01, "mean_absolute_difference_as_percent_of_the_mean_size": 6.7, "mean_absolute_difference_in_changes_between_members_as_percent_of_their_mean_size": 6.0}}}]}